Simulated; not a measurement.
{"formula": "TiCr4Al", "space_group": "F-43m", "property": "magnetic ground state among collinear orders", "method": {"name": "r²SCAN", "program": "dft", "known_error": "On metals of V to Ni other than oxides and halides in our tests, it told rightly whether a magnet has a net moment or is an antiferromagnet in 82 of 96, made strong magnets' net moments 14% too large on average, and gave moments to 13 of 22 that have no magnetic order. Its competing phases and elements may have used any of our builds. Put on one zero, their energies agreed within 0.13 meV per atom in nine of ten, but about one magnetic run in fifty ended in another state."}, "notes": ["r²SCAN puts the magnetic metals Cr, Fe and Co too low in energy beside many of their compounds, so one that has been made can seem unstable, most of all where that element is among its competing phases."], "structure": {"cell": {"a": 6.766}, "sites": [["Ti", "4a", 0, 0, 0], ["Cr", "16e", 0.6242, 0.6242, 0.6242], ["Al", "4c", 0.25, 0.25, 0.25]], "relaxed_in": "r²SCAN", "starting_structure": "a calculated one from the Alexandria database"}, "values": {"magnetic_order": "none", "kind_of_order_is_decided_in_this_method": true, "net_moment_μB_per_formula_unit": 0.0}, "ground_state": {"method": "r²SCAN", "program": "dft", "energy_above_hull_meV_per_atom": 271}, "notes_on_the_results": {"notes": ["No lower state came from starting with parallel or opposed spins."]}}